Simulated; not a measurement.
{"formula": "LiNiO2", "space_group": "C2/m", "property": "refractive index and optical absorption", "method": {"name": "r²SCAN+U by independent particles, moved to HSE06's gap, without excitons, local fields, phonons or spin–orbit coupling", "program": "dft", "known_error": "We have no test on magnets, and in our tests on 54 other crystals with direct gaps over 1.2 eV, it missed the refractive index measured below the gap by 3% on average."}, "notes": ["HSE06 can hold up moments and open a false gap in a compound that is really a metal, as many with one d electron or a mixed valence are.", "The onsets share the error of HSE06's gap. In our tests on 44 magnetic insulators of 3d metals, HSE06 missed the measured gap, mostly an edge of absorption, by 0.7 eV on average, and was usually too wide.", "The remaining notes are on the crystal's structure and ground state.", "In our tests on oxides, the gap in r²SCAN with a U missed measured ones by 0.5 eV on average, and was about as often too wide as too narrow.", "r²SCAN+U can choose the wrong magnetic order, or give one to a crystal that really has none.", "With a U, an order of the d orbitals can distort a crystal far more than it really does."], "caution": "Some of these results are doubtful; see the notes after them.", "values": {"refractive_index_at_long_wavelengths": 2.37, "electronic_permittivity": 5.6, "refractive_index_at_589_nm": 2.6, "refractive_index_at_589_nm_by_polarisation": {"at 28° from c": 2.27, "at 50° from a": 2.64, "along b": 2.85}, "birefringence_at_long_wavelengths": 0.511, "birefringence_at_589_nm": 0.584, "abbe_number": null, "onset_of_direct_absorption_at_1_per_μm_eV": 2.6, "onset_above_band_gap_eV": 0.45, "onset_of_direct_absorption_at_10_per_μm_eV": 2.65, "direct_absorption_at_589_nm_per_μm": 0, "efficiency_of_an_ideal_solar_cell_0.5_μm_thick_by_direct_absorption_percent": 8.5}, "structure": {"cell": {"a": 5.126, "b": 2.774, "c": 5.091, "beta": 112.36}, "sites": [["Li", "2a", 0, 0, 0], ["Ni", "2d", 0, 0.5, 0.5], ["O", "4i", 0.2259, 0, 0.7264]], "relaxed_in": "r²SCAN+U (U = 2.4 eV on Ni)", "starting_structure": "a calculated one from the Materials Project"}, "ground_state": {"method": "r²SCAN+U", "program": "dft", "energy_above_hull_meV_per_atom": 6, "magnetic_order": "antiferromagnetic"}, "notes_on_the_results": {"notes": ["Every transition is moved up by 1.57 eV, which makes the least direct gap 2.60 eV, as in HSE06. The band gap in HSE06 is 2.15 eV, and without phonons nothing is absorbed between the two.", "The transition across r²SCAN+U's least direct gap is weak: its Kane energy 2|p|²/m is 0.14 eV, as a mean over polarisations. No transition at that point up to 3.0 eV higher has a mean Kane energy of 1 eV. But absorption is strong just above that gap, so the transition across the least direct gap doesn't describe the edge.", "The polarisations' onsets lie close together: their spread, from where one reaches 1 per μm to where all do, is 0.07 eV.", "Up to 10 eV, the mean ε₂, smoothed, has peaks of 4.3 at 2.8 eV, 8.0 at 4.5 eV, 7.7 at 5.5 eV and 2.3 at 8.4 eV.", "The mean index rises by 0.4479 from 656 to 486 nm, for an Abbe number of 3.6, which doesn't count, since the crystal absorbs at or near those wavelengths.", "Sunlight (AM1.5G) offers 11.5 mA/cm² above the band gap of 2.15 eV, of which a film 500 nm thick on a mirror, with no reflection at its front, absorbs 5.1 by direct transitions. With only the radiative loss of a perfect absorber with that gap, a film's efficiency would be 8.5%. With so indirect a gap a real film also absorbs with a phonon's help, as silicon does, and could be far more efficient. That is as uncertain as the absorption near the edge.", "The shift exceeds the gap that it corrects, so the strength of the absorption near the edge is uncertain. Where that absorption is strong, the index is uncertain too, even at long wavelengths. In a magnet one shift for all transitions is crude, and those within an ion's own shell, which colour many such crystals, are missing.", "The remaining notes are on the crystal's structure and ground state.", "The crystal's relaxation began in space group R-3m with 4 atoms in the primitive cell, and didn't keep that symmetry."]}, "run_times": {"this_property": ["HSE06 single point with band energies (8 atoms, 96 k-points, bands at 6 k-points, spin-polarised): 16 s on 16 vCPUs (AMD EPYC).", "r²SCAN+U single point with independent-particle optics, 2 runs (8 atoms, 588 k-points, spin-polarised): 25 s (1 k-point for the optics, 21 empty bands) and 2.0 min (29 empty bands) on 16 vCPUs (AMD EPYC).", "Together these used 43 vCPU-minutes."]}}